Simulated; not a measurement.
{"formula": "Ba4In2Te2Se5", "space_group": "P4/mbm", "property": "point defect", "of": {"defect": "Nd on In's site"}, "method": {"name": "r²SCAN+rVV10 supercell at one k-point, searched from several starting structures in PBEsol, corrected for its size, and set against HSE06's band edges, with the 4f electrons of Nd held in the core, as many as Nd³⁺ has", "program": "VASP 6.6.1, with our DFT code for the band edges and the permittivity, and pydefect 0.10.1 for the correction", "known_error": "This sort of defect wasn't checked systematically, but donors' levels deeper than 0.1 eV were 0.4 eV from measured ones on average, and anion vacancies' 0.6 eV; any level at which the 4f shell of Nd gains or loses an electron is missing, and so is any charge that needs one, and localised holes were up to 0.8 eV too deep; formation energies were 0.5 eV off for Schottky and Frenkel pairs, nearly all in halides, and a like calculation of neutral oxygen vacancies was 0.8 eV off."}, "notes": ["Charges from +2 to −2 were calculated, in a supercell of 52 atoms whose images lie 12.2 Å apart. There, at one mean-value k-point, away from Γ, VASP relaxed 17 defect structures with PBEsol, and then, with r²SCAN+rVV10, the best at each charge that the defect held. A relaxation stops, often at its first step in the second functional, once it is predicted to gain under 4 meV more in the first or 8 meV in the second, and that gain is counted. One that runs out of steps may have up to 50 meV left. The size correction (after Kumagai and Oba) uses a static permittivity of 13.3 to 14.2 by axis.", "The 4f electrons of Nd are held in the core, so any band edge, level or trapping that they would bring is left out.", "An electron that might trap itself beside it wasn't sought. Only the nearest neighbours are listed, so longer bonds may be left out. HSE06 often makes so wide a gap too narrow, by a few tenths of an eV or, in the widest, by over 2 eV, so levels may lie further from one edge or both than is given, and one just inside the true gap may be missed. The edges' error also passes into the formation energies of charged states, and of those with a shallow or localised carrier.", "The remaining notes are on the crystal's structure and ground state.", "The gap in r²SCAN+rVV10 is typically 20 to 30% too narrow, by our tests.", "With spin–orbit coupling a gap in r²SCAN+rVV10 is usually too narrow, so it needn't be nearer the real one than the gap without."], "caution": "Some of these results are doubtful; see the notes after them.", "structure": {"cell": {"a": 8.605, "c": 11.338}, "sites": [["Ba", "4e", 0, 0, 0.2867], ["Ba", "4g", 0.155, 0.655, 0], ["In", "4f", 0, 0.5, 0.345], ["Te", "4h", 0.1815, 0.6815, 0.5], ["Se", "2a", 0, 0, 0], ["Se", "8k", 0.3408, 0.8408, 0.1977]], "relaxed_in": "r²SCAN+rVV10", "starting_structure": "a calculated one from the Materials Project"}, "values": {"host_band_gap_eV": 2.67, "stable_charges": [1, 0], "further_charges_may_be_stable": true, "transition_levels": [{"charges": "+1/0", "above_valence_band_eV": 0.16, "below_conduction_band_eV": 2.5, "kind": "hole localised at the defect"}], "formation_energy_with_fermi_level_at_valence_band_top_eV": {"+1": 1.09, "0": 1.25}, "formation_energy_with_fermi_level_in_mid_gap_eV": 1.25, "growth_for_these_energies": {"favours_the_defect": "most", "chemical_potentials_from_elements_at_0_K_eV": {"Nd": -3.44, "In": 0.0}, "in_equilibrium_with": ["solid BaSe from the Materials Project", "solid BaTe from the Materials Project", "solid BaNd₂Se₄ (structure by analogy)"]}, "unpaired_electrons_outside_4f_shells": {"+1": 1, "0": 0}}, "ground_state": {"method": "r²SCAN+rVV10", "program": "our DFT code", "energy_above_hull_meV_per_atom": 0, "magnetic_order": "none"}, "notes_on_the_results": {"notes": ["Aligned by the mean electrostatic potential, HSE06's valence-band top lies 0.30 eV below r²SCAN+rVV10's, and its conduction-band bottom 0.19 eV above r²SCAN+rVV10's, whose gap is 2.17 eV with the supercell's settings. These values leave out spin–orbit coupling, which narrows the ground state's gap by 0.14 eV. Unless it is said below, a deep level stays put while those edges move, so its depth changes by that edge's shift.", "At the level (+1/0) the hole is localised on a single Se (one with 6 Ba neighbours). Its energy is taken from the orbital that it empties, in the distorted cell with that orbital filled, since r²SCAN would spread it out, and moves with the valence-band top from r²SCAN to HSE06.", "At a charge of 0, it has 2 Se at 2.72 Å and 2 Te at 3.03 Å, where In had 2 Se at 2.56 Å and 2 Te at 2.82 Å. At a charge of −2, it has 2 Se at 2.82 Å, 4 Te at 3.06 to 3.49 Å and 1 In at 3.35 Å, where In had 2 Se at 2.56 Å, 2 Te at 2.82 Å and 1 In at 3.51 Å. At a charge of +1 the defect has the localised hole. 54% of its orbital is on one Se, with 18% in all on two more Se nearby. The first Se's 6 bonds to Ba, of 3.26 Å, lengthen by between 0.06 and 0.14 Å. Farther out, one Se at 3.89 Å moves most, by 0.25 Å inwards.", "The following capture's numbers are only for information, and aren't settled, since the energy of one of its two charges isn't. At a charge of −2 the defect can capture a hole from the valence-band top, which frees 1.80 eV. The atoms then move, by 10.1 amu^½ Å in mass-weighted distance, and give 0.69 eV to phonons, so the emission peaks at 1.11 eV. Of that relaxation, 0.17 eV is the correction for the cell's size, mostly for the ions' polarisation beyond it. The motion and its forces are only those within the cell. By the forces that set off that motion, the phonons' mean energy is 13 meV, and so the Huang–Rhys factor is 53. That makes the band 0.22 eV wide at half its height in the cold, and 0.45 eV at 300 K. The two states' parabolas cross 0.44 eV up, which is the classical barrier to capture without light. Any error in HSE06's gap passes into these energies. This capture is at the level (−1/−2), 1.80 eV above the valence-band top and 0.87 eV below the conduction-band bottom. That isn't among the levels above, since the state at a charge of −1 misses being stable by 0.39 eV where it comes nearest. In that state, with one unpaired electron and 51% of the atoms' spin on one In and one Te, it has 2 Se at 2.75 Å and 2 Te at 3.04 Å, where In had 2 Se at 2.56 Å and 2 Te at 2.82 Å.", "At a charge of −2, but for the move of the conduction-band bottom to HSE06's, electrons are bound hardly more deeply than in the perfect crystal, if at all, and may lie on the host. So that charge isn't counted. Whether a charge more negative than 0 is stable isn't known, since that turns on an energy that this method can't give.", "These numbers aren't settled, and are only for information. With the Fermi level at the valence-band top, the formation energy came out at 3.81 eV at a charge of −1 and 5.61 eV at −2. Counted from the valence-band top, the runs put the level (0/−2) at 2.18 eV.", "The remaining notes are on the crystal's structure and ground state.", "The ground state's band edges weren't searched for again with spin–orbit coupling, so its gap with that may be too wide."]}, "run_times": {"this_property": ["Our DFT code, r²SCAN single point, 2 runs (26 atoms): 15 s (18 k-points) and 37 s (54 k-points) on 4 vCPUs (Intel Xeon 6975P-C).", "Our DFT code, r²SCAN single point with band energies, 3 runs (26 atoms, 18 k-points): from 27 s (bands at 4 k-points) to 97 s (bands at 16 k-points) on 4 vCPUs, summing to 2.8 min.", "Our DFT code, r²SCAN single point with band energies (26 atoms, 18 k-points, bands at 25 k-points): 4 s on one H100 GPU.", "Our DFT code, HSE06 single point with band energies (26 atoms, 18 k-points, bands at 3 k-points): 3.9 min on 32 vCPUs (AMD EPYC).", "Our DFT code, r²SCAN single point with band energies (26 atoms, 32 k-points, bands at 4 k-points): 33 s on 4 vCPUs (Intel Xeon 6975P-C).", "Our DFT code, r²SCAN DFPT Γ-point phonons, permittivity and Born charges with their ground state (26 atoms, 36 k-points, further k-points of its own for the field's response): 2.1 min on 16 vCPUs (AMD EPYC).", "pydefect, finite-size charge corrections, 25 runs: 2 to 5 s each on 4 vCPUs (AMD EPYC), summing to 66 s.", "Its runs, timed or not, include those on the perfect crystal, and any on an element, but not those behind its hull of competing phases."]}}